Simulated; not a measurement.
{"material": "Mo₃Ga on CdS(000-1)", "family": "metallic compounds on III–V and II–VI semiconductors", "design": {"semiconductor": "CdS", "face": "(000-1)", "contact": "Mo3Ga"}, "name": "Mo₃Ga on CdS(000-1)", "semiconductor": "CdS", "semiconductor_face": "(000-1)", "contact": "Mo3Ga", "contact_structure": "relaxed from COD 4003990", "contact_space_group": "Pm-3n", "spin": "none, so any magnetic order is left out", "terminating_element": null, "segregated_element": null, "method": "Periodic cells of alternating semiconductor and contact, each with two interfaces and its own orientation of the contact, which takes the strain. The learned potential PET-MAD chose each cell's endings and arrangement. Our DFT code then relaxed all but the semiconductor's middle in r²SCAN (PAW, 480 eV). A barrier joins r²SCAN's Fermi level to the bulk's HSE06 band edges through the electrostatic potential in that middle, with spin–orbit coupling in the valence edge. It is the named face's, and the interface energy is the mean of that face's and the opposite one's. The interface energy is against the bulk semiconductor and the strained contact, whose strain energy is the learned potential's, at the chemical potentials given, which are in the middle of any range that is left free, and against the pure element for any added atoms. That with no reservoir has each cell at the potentials that favour it least, of those that the two crystals allow. A relaxation has settled once its forces are under 0.12 eV/Å and the next step promises under 0.03 eV, or once they are under 0.35 eV/Å and two steps have gained under 0.03 eV.", "check_against_measurements": {"summary": "This method failed its comparison with measurements on such contacts. Against 47 published barriers of cleanly laid contacts on III–V crystals, nearly all pure metals and two on an antimony-covered face, it was 0.30 eV off (root mean square), and 0.19 eV too low on average. The difference between two contacts on one crystal was 0.22 eV off, which is worse than the 0.17 eV of predicting none, though the difference between two semiconductors under one metal did beat that. These compounds, the ordered alloys and interface energies are unchecked. So these values are this method's, and aren't known to be a real contact's.", "properties": {}}, "notes": ["on this polar face the barrier is rough, as the potential's slope in the semiconductor's middle is followed in a straight line to the face", "every interface is clean and at 0 K; the search lets the outer 3 to 4 Å of each crystal mix, which for a reactive metal can take up most or all of the contact, as that may be only 11 Å thick", "the search is short and can miss the lowest arrangement, and the barriers have no image lowering or band bending", "the k-mesh is shifted to leave out the zone's centre, so states at a band's very edge aren't sampled; a negative barrier means that the Fermi level lies in the band, and its size is rough", "VASP supplied the band edges' small steps from the k-mesh to the true extrema, and the spin–orbit shift", "the search could add or remove outer atoms, so the element that meets the contact needn't be the one that usually ends this face", "the comparison with measurements above has no II–VI crystal; in a separate one, electron barriers on ZnS, ZnTe and CdTe were nearly 0.4 eV too low"], "caution": "Some of these results are doubtful; see the notes after them.", "electron_barrier_eV": 0.61, "hole_barrier_eV": 1.56, "hse06_band_gap_eV": 2.16, "interface_energy_J_per_m2": 1.12, "interface_energy_with_no_reservoir_J_per_m2": 1.79, "values_are": "means over the cells", "cells_without_a_result": 0, "barrier_standard_error_eV": 0.14, "barrier_standard_error_is": "from these cells' scatter", "chemical_potentials_against_the_elements_eV": {"Cd": -0.81, "S": -0.81, "Mo": -0.13, "Ga": -0.38}, "cells": [{"contact_face": "(100)", "contact_strains_percent": [3.4, -0.5], "area_angstrom2": 75.3, "formula": "Cd34Ga21Mo60S40", "electron_barrier_eV": 0.47, "hole_barrier_eV": 1.7, "interface_energy_J_per_m2": 1.15, "rough_electron_barrier_at_the_opposite_face_eV": 0.02, "k_mesh": [4, 4, 1], "largest_force_eV_per_angstrom": 0.079, "relaxation_settled": true, "thickest_mixed_layer_angstrom": 0.0, "contact_atoms": 81, "contact_atoms_over_3.6_angstrom_from_the_semiconductors": 57, "structure_from_the_learned_potential": {"lattice_angstrom": [[6.256, 3.612, 0.0], [-8.341, 7.223, 0.0], [-1.154, 0.307, 41.04]], "species": ["Ga", "Ga", "Ga", "Mo", "Mo", "Mo", "Mo", "Mo", "Mo", "Mo", "Mo", "Mo", "Mo", "Mo", "Mo", "Mo", "Mo", "Mo", "Ga", "Ga", "Ga", "S", "S", "S", "S", "S", "S", "Cd", "Cd", "Cd", "Cd", "Cd", "S", "S", "S", "S", "S", "Cd", "Cd", "Cd", "Cd", "Cd", "S", "S", "S", "S", "S", "Cd", "Cd", "Cd", "Cd", "Cd", "S", "S", "S", "S", "S", "Cd", "Cd", "Cd", "Cd", "Cd", "S", "S", "S", "S", "S", "Cd", "Cd", "Cd", "Cd", "Cd", "S", "S", "S", "S", "S", "Cd", "Cd", "Cd", "Cd", "Cd", "S", "S", "S", "S", "S", "Cd", "Cd", "Cd", "S", "S", "Cd", "S", "S", "Ga", "Mo", "Ga", "Mo", "Ga", "Mo", "Mo", "Mo", "Mo", "Mo", "Mo", "Mo", "Ga", "Mo", "Mo", "Mo", "Mo", "Ga", "Mo", "Ga", "Mo", "Mo", "Mo", "Mo", "Mo", "Mo", "Mo", "Ga", "Ga", "Ga", "Mo", "Mo", "Mo", "Mo", "Mo", "Mo", "Mo", "Mo", "Mo", "Mo", "Mo", "Mo", "Ga", "Ga", "Ga", "Mo", "Mo", "Mo", "Mo", "Mo", "Mo", "Ga", "Ga", "Ga", "Mo", "Mo", "Mo", "Mo", "Mo", "Mo"], "cartesian_positions_angstrom": [[1.88, 7.193, -15.351], [0.494, 2.371, -15.34], [-2.983, 8.398, -15.339], [-0.216, 9.005, -15.346], [-1.597, 4.188, -15.332], [3.262, 2.988, -15.329], [-5.748, 7.826, -15.323], [-0.887, 6.625, -15.312], [3.982, 5.417, -15.306], [1.171, 4.755, -13.911], [-3.694, 5.962, -13.913], [6.034, 3.542, -13.903], [0.627, 7.441, -13.012], [-4.244, 8.62, -13.016], [-3.167, 3.25, -13.002], [-0.751, 2.611, -13.001], [1.7, 2.025, -12.983], [-1.782, 8.063, -12.966], [-6.13, 6.524, -12.937], [-1.262, 5.341, -12.922], [3.594, 4.13, -12.898], [1.498, 5.717, -11.578], [0.097, 0.854, -11.562], [-3.398, 6.916, -11.529], [-1.703, 3.879, -11.14], [3.185, 2.728, -11.11], [-0.309, 8.647, -11.075], [0.016, -0.006, -9.029], [-4.157, 7.233, -8.979], [-0.019, 7.274, -8.837], [2.113, 3.569, -8.814], [-2.072, 3.607, -8.612], [-6.254, 8.356, -8.082], [0.075, 4.862, -8.072], [-2.14, 8.474, -8.072], [4.209, 4.784, -8.067], [-4.168, 4.85, -8.059], [-6.256, 8.427, -5.5], [-4.17, 4.816, -5.5], [-2.085, 8.427, -5.5], [4.17, 4.816, -5.5], [0.0, 4.816, -5.5], [-4.17, 7.223, -4.666], [-2.085, 3.612, -4.666], [0.0, 7.223, -4.666], [0.0, 0.0, -4.666], [2.085, 3.612, -4.666], [-4.17, 7.223, -2.112], [-2.085, 3.612, -2.112], [0.0, 7.223, -2.112], [0.0, 0.0, -2.112], [2.085, 3.612, -2.112], [-6.256, 8.427, -1.277], [-4.17, 4.816, -1.277], [-2.085, 8.427, -1.277], [4.17, 4.816, -1.277], [0.0, 4.816, -1.277], [-6.256, 8.427, 1.277], [-4.17, 4.816, 1.277], [-2.085, 8.427, 1.277], [4.17, 4.816, 1.277], [0.0, 4.816, 1.277], [-4.17, 7.223, 2.112], [-2.085, 3.612, 2.112], [0.0, 7.223, 2.112], [0.0, 0.0, 2.112], [2.085, 3.612, 2.112], [-4.17, 7.223, 4.666], [-2.085, 3.612, 4.666], [0.0, 7.223, 4.666], [0.0, 0.0, 4.666], [2.085, 3.612, 4.666], [-6.256, 8.427, 5.5], [-4.17, 4.816, 5.5], [-2.085, 8.427, 5.5], [4.17, 4.816, 5.5], [0.0, 4.816, 5.5], [-6.227, 8.294, 8.003], [-3.993, 4.845, 8.009], [4.166, 4.976, 8.016], [-0.068, 4.729, 8.035], [-2.197, 8.359, 8.151], [0.065, 7.224, 8.635], [2.121, 3.558, 8.708], [6.208, 3.629, 8.868], [-2.056, 3.636, 9.031], [-4.282, 7.146, 9.179], [0.708, 7.374, 10.987], [2.022, 3.073, 11.087], [-0.081, 1.072, 11.136], [-1.918, 7.241, 11.748], [2.893, 5.888, 11.753], [-4.809, 6.616, 11.735], [4.561, 2.882, 12.201], [-0.373, 4.306, 12.28], [-2.478, 5.719, 13.492], [0.593, 2.427, 13.536], [-7.178, 6.967, 13.563], [-1.9, 3.017, 13.61], [2.437, 4.542, 13.62], [1.926, 7.287, 13.634], [2.957, 1.821, 13.641], [-0.453, 7.843, 13.647], [-2.872, 8.467, 13.656], [4.921, 3.914, 14.518], [0.006, 5.15, 14.578], [-4.821, 6.332, 14.659], [-0.643, 2.69, 15.937], [-2.008, 6.91, 15.945], [-2.733, 4.484, 15.953], [-1.366, 9.314, 15.959], [2.814, 5.722, 15.978], [-4.123, 8.731, 15.983], [1.433, 0.901, 15.99], [0.743, 7.52, 16.005], [2.117, 3.275, 15.998], [4.89, 3.909, 17.102], [-4.824, 6.322, 17.137], [0.048, 5.098, 17.129], [-0.492, 7.811, 18.403], [-1.88, 2.997, 18.38], [2.979, 1.795, 18.392], [-7.269, 6.908, 18.404], [-2.39, 5.711, 18.391], [2.475, 4.509, 18.408], [-2.912, 8.42, 18.401], [1.96, 7.221, 18.404], [0.559, 2.405, 18.389], [4.9, 3.903, 19.606], [-4.826, 6.311, 19.632], [0.036, 5.107, 19.613], [-1.363, 9.316, 20.842], [-2.753, 4.503, 20.84], [2.11, 3.298, 20.841], [1.433, 0.895, 20.84], [-2.043, 6.914, 20.842], [2.823, 5.711, 20.843], [-4.134, 8.723, 20.843], [0.73, 7.512, 20.847], [-0.662, 2.698, 20.839], [4.9, 3.904, 22.071], [-4.829, 6.311, 22.075], [0.036, 5.105, 22.076], [-0.499, 7.812, 23.287], [-1.887, 2.996, 23.288], [2.977, 1.794, 23.287], [-7.262, 6.917, 23.282], [-2.398, 5.712, 23.288], [2.47, 4.509, 23.288], [-2.914, 8.423, 23.287], [1.954, 7.218, 23.287], [0.562, 2.404, 23.286], [4.894, 3.89, 24.561], [-4.838, 6.302, 24.573], [0.027, 5.094, 24.565]]}, "structure_relaxed_in_r2scan": {"lattice_angstrom": [[6.256, 3.612, 0.0], [-8.341, 7.223, 0.0], [-1.125, 0.373, 41.041]], "species": ["Ga", "Ga", "Ga", "Mo", "Mo", "Mo", "Mo", "Mo", "Mo", "Mo", "Mo", "Mo", "Mo", "Mo", "Mo", "Mo", "Mo", "Mo", "Ga", "Ga", "Ga", "S", "S", "S", "S", "S", "S", "Cd", "Cd", "Cd", "Cd", "Cd", "S", "S", "S", "S", "S", "Cd", "Cd", "Cd", "Cd", "Cd", "S", "S", "S", "S", "S", "Cd", "Cd", "Cd", "Cd", "Cd", "S", "S", "S", "S", "S", "Cd", "Cd", "Cd", "Cd", "Cd", "S", "S", "S", "S", "S", "Cd", "Cd", "Cd", "Cd", "Cd", "S", "S", "S", "S", "S", "Cd", "Cd", "Cd", "Cd", "Cd", "S", "S", "S", "S", "S", "Cd", "Cd", "Cd", "S", "S", "Cd", "S", "S", "Ga", "Mo", "Ga", "Mo", "Ga", "Mo", "Mo", "Mo", "Mo", "Mo", "Mo", "Mo", "Ga", "Mo", "Mo", "Mo", "Mo", "Ga", "Mo", "Ga", "Mo", "Mo", "Mo", "Mo", "Mo", "Mo", "Mo", "Ga", "Ga", "Ga", "Mo", "Mo", "Mo", "Mo", "Mo", "Mo", "Mo", "Mo", "Mo", "Mo", "Mo", "Mo", "Ga", "Ga", "Ga", "Mo", "Mo", "Mo", "Mo", "Mo", "Mo", "Ga", "Ga", "Ga", "Mo", "Mo", "Mo", "Mo", "Mo", "Mo"], "cartesian_positions_angstrom": [[1.866, 7.151, -15.339], [0.477, 2.332, -15.331], [-2.995, 8.362, -15.321], [-0.244, 8.997, -15.33], [-1.622, 4.178, -15.308], [3.233, 2.974, -15.31], [-5.755, 7.778, -15.322], [-0.88, 6.578, -15.323], [3.982, 5.371, -15.316], [1.14, 4.759, -13.893], [-3.696, 5.974, -13.899], [6.035, 3.556, -13.88], [0.611, 7.433, -13.002], [-4.252, 8.631, -12.984], [-3.171, 3.265, -12.97], [-0.771, 2.612, -12.975], [1.698, 2.037, -12.938], [-1.788, 8.081, -12.921], [-6.115, 6.544, -12.924], [-1.267, 5.373, -12.912], [3.593, 4.154, -12.911], [1.512, 5.692, -11.617], [0.099, 0.845, -11.584], [-3.395, 6.901, -11.542], [-1.699, 3.904, -11.146], [3.194, 2.754, -11.108], [-0.284, 8.671, -11.072], [0.018, -0.019, -9.043], [-4.161, 7.229, -9.02], [-0.014, 7.276, -8.863], [2.115, 3.569, -8.826], [-2.07, 3.609, -8.629], [-6.256, 8.355, -8.074], [0.081, 4.866, -8.059], [-2.144, 8.466, -8.057], [4.215, 4.786, -8.053], [-4.163, 4.852, -8.042], [-6.256, 8.427, -5.5], [-4.17, 4.816, -5.5], [-2.085, 8.427, -5.5], [4.17, 4.816, -5.5], [0.0, 4.816, -5.5], [-4.17, 7.223, -4.666], [-2.085, 3.612, -4.666], [0.0, 7.223, -4.666], [0.0, 0.0, -4.666], [2.085, 3.612, -4.666], [-4.17, 7.223, -2.112], [-2.085, 3.612, -2.112], [0.0, 7.223, -2.112], [0.0, 0.0, -2.112], [2.085, 3.612, -2.112], [-6.256, 8.427, -1.277], [-4.17, 4.816, -1.277], [-2.085, 8.427, -1.277], [4.17, 4.816, -1.277], [0.0, 4.816, -1.277], [-6.256, 8.427, 1.277], [-4.17, 4.816, 1.277], [-2.085, 8.427, 1.277], [4.17, 4.816, 1.277], [0.0, 4.816, 1.277], [-4.17, 7.223, 2.112], [-2.085, 3.612, 2.112], [0.0, 7.223, 2.112], [0.0, 0.0, 2.112], [2.085, 3.612, 2.112], [-4.17, 7.223, 4.666], [-2.085, 3.612, 4.666], [0.0, 7.223, 4.666], [0.0, 0.0, 4.666], [2.085, 3.612, 4.666], [-6.256, 8.427, 5.5], [-4.17, 4.816, 5.5], [-2.085, 8.427, 5.5], [4.17, 4.816, 5.5], [0.0, 4.816, 5.5], [-6.234, 8.282, 8.016], [-4.005, 4.835, 8.027], [4.166, 4.956, 8.033], [-0.059, 4.729, 8.048], [-2.201, 8.349, 8.166], [0.063, 7.218, 8.658], [2.12, 3.542, 8.717], [6.204, 3.615, 8.889], [-2.05, 3.626, 9.025], [-4.278, 7.136, 9.158], [0.705, 7.379, 11.029], [1.989, 3.064, 11.116], [-0.134, 1.069, 11.175], [-1.938, 7.218, 11.789], [2.903, 5.908, 11.787], [-4.805, 6.578, 11.79], [4.49, 2.929, 12.299], [-0.302, 4.301, 12.339], [-2.484, 5.72, 13.533], [0.582, 2.373, 13.568], [-7.187, 6.924, 13.584], [-1.892, 3.043, 13.601], [2.444, 4.542, 13.649], [1.965, 7.315, 13.636], [2.923, 1.749, 13.639], [-0.454, 7.85, 13.644], [-2.856, 8.492, 13.662], [4.961, 3.889, 14.54], [-0.007, 5.139, 14.59], [-4.821, 6.346, 14.708], [-0.653, 2.719, 15.971], [-2.014, 6.923, 15.959], [-2.739, 4.526, 15.984], [-1.387, 9.35, 15.994], [2.833, 5.72, 15.978], [-4.138, 8.759, 16.012], [1.417, 0.896, 16.018], [0.745, 7.542, 16.01], [2.092, 3.307, 15.998], [4.904, 3.942, 17.142], [-4.828, 6.341, 17.163], [0.051, 5.13, 17.163], [-0.486, 7.835, 18.418], [-1.874, 3.022, 18.406], [2.978, 1.814, 18.417], [-7.264, 6.935, 18.434], [-2.393, 5.742, 18.412], [2.476, 4.535, 18.418], [-2.92, 8.446, 18.42], [1.959, 7.259, 18.417], [0.557, 2.433, 18.406], [4.905, 3.93, 19.616], [-4.825, 6.336, 19.65], [0.033, 5.132, 19.616], [-1.377, 9.341, 20.855], [-2.754, 4.525, 20.853], [2.108, 3.328, 20.85], [1.438, 0.918, 20.858], [-2.032, 6.931, 20.863], [2.835, 5.735, 20.861], [-4.137, 8.743, 20.864], [0.729, 7.535, 20.862], [-0.657, 2.72, 20.856], [4.897, 3.923, 22.099], [-4.821, 6.322, 22.096], [0.034, 5.123, 22.101], [-0.495, 7.821, 23.308], [-1.882, 3.005, 23.304], [2.984, 1.802, 23.308], [-7.262, 6.93, 23.28], [-2.402, 5.722, 23.297], [2.466, 4.518, 23.293], [-2.912, 8.443, 23.303], [1.957, 7.243, 23.301], [0.563, 2.426, 23.299], [4.896, 3.912, 24.554], [-4.847, 6.33, 24.579], [0.032, 5.116, 24.553]]}}, {"contact_face": "(111)", "contact_strains_percent": [3.4, 3.4], "area_angstrom2": 45.2, "formula": "Cd20Ga10Mo27S25", "electron_barrier_eV": 0.74, "hole_barrier_eV": 1.42, "interface_energy_J_per_m2": 1.09, "rough_electron_barrier_at_the_opposite_face_eV": 0.24, "k_mesh": [4, 4, 1], "largest_force_eV_per_angstrom": 0.111, "relaxation_settled": true, "thickest_mixed_layer_angstrom": 0.0, "contact_atoms": 37, "contact_atoms_over_3.6_angstrom_from_the_semiconductors": 23, "structure_from_the_learned_potential": {"lattice_angstrom": [[6.256, 3.612, 0.0], [-6.256, 3.612, 0.0], [5.014, -0.281, 37.813]], "species": ["Ga", "Mo", "Mo", "Mo", "Ga", "Mo", "Mo", "Mo", "Ga", "S", "S", "S", "S", "Cd", "Cd", "Cd", "S", "S", "S", "Cd", "Cd", "Cd", "S", "S", "S", "Cd", "Cd", "Cd", "S", "S", "S", "Cd", "Cd", "Cd", "S", "S", "S", "Cd", "Cd", "Cd", "S", "S", "S", "Cd", "Cd", "Cd", "S", "S", "S", "Cd", "Cd", "S", "S", "S", "Ga", "Mo", "Mo", "Mo", "Ga", "Mo", "Mo", "Mo", "Ga", "Mo", "Mo", "Mo", "Ga", "Mo", "Mo", "Mo", "Ga", "Mo", "Mo", "Mo", "Ga", "Mo", "Mo", "Mo", "Ga", "Mo", "Mo", "Mo"], "cartesian_positions_angstrom": [[3.162, 4.996, -15.086], [0.65, 4.092, -14.465], [-2.587, 3.959, -14.232], [5.12, 3.174, -14.217], [0.902, 1.362, -13.845], [2.763, 3.202, -13.102], [1.613, 5.987, -12.978], [-1.784, 1.75, -12.743], [-0.743, 4.471, -12.35], [-3.751, 4.628, -12.076], [-0.426, 6.656, -11.639], [2.667, 4.716, -11.256], [-0.665, 2.808, -10.812], [6.198, 3.658, -8.962], [-2.095, 3.559, -8.826], [1.994, 3.645, -8.863], [2.068, 1.203, -8.17], [-0.027, 4.895, -8.042], [4.132, 4.749, -8.007], [-4.17, 4.816, -5.5], [-2.085, 1.204, -5.5], [0.0, 4.816, -5.5], [-2.085, 3.612, -4.666], [0.0, 0.0, -4.666], [2.085, 3.612, -4.666], [-2.085, 3.612, -2.112], [0.0, 0.0, -2.112], [2.085, 3.612, -2.112], [-4.17, 4.816, -1.277], [-2.085, 1.204, -1.277], [0.0, 4.816, -1.277], [-4.17, 4.816, 1.277], [-2.085, 1.204, 1.277], [0.0, 4.816, 1.277], [-2.085, 3.612, 2.112], [0.0, 0.0, 2.112], [2.085, 3.612, 2.112], [-2.085, 3.612, 4.666], [0.0, 0.0, 4.666], [2.085, 3.612, 4.666], [-4.17, 4.816, 5.5], [-2.085, 1.204, 5.5], [0.0, 4.816, 5.5], [4.036, 4.655, 8.035], [2.042, 1.315, 8.011], [0.107, 4.794, 8.088], [-2.109, 3.568, 8.671], [-0.011, 0.055, 8.92], [2.032, 3.565, 9.118], [-1.779, 3.033, 11.017], [0.449, 1.256, 11.093], [-0.394, 5.082, 12.018], [-3.904, 3.77, 12.411], [2.515, 3.489, 12.641], [-1.774, 1.144, 13.149], [-0.068, 3.178, 13.566], [1.145, 5.689, 13.784], [-1.928, 5.555, 13.781], [-4.484, 4.674, 14.591], [2.362, 3.842, 15.088], [-2.178, 2.893, 15.15], [5.528, 3.646, 15.198], [-0.206, 4.643, 15.857], [0.266, 1.992, 16.562], [-4.365, 2.811, 16.518], [-2.824, 5.571, 16.538], [3.948, 4.654, 17.185], [1.371, 3.741, 17.924], [-0.216, 6.487, 17.899], [-1.804, 3.749, 17.894], [-4.387, 4.652, 18.608], [2.401, 5.557, 19.302], [3.961, 2.854, 19.313], [-0.733, 1.95, 19.296], [-0.223, 4.674, 19.992], [-2.801, 3.721, 20.687], [1.86, 2.893, 20.687], [-5.96, 3.752, 20.69], [3.938, 4.679, 21.454], [-1.834, 5.6, 22.023], [-0.232, 2.848, 22.041], [1.402, 5.556, 22.051]]}, "structure_relaxed_in_r2scan": {"lattice_angstrom": [[6.256, 3.612, 0.0], [-6.256, 3.612, 0.0], [5.03, -0.27, 37.853]], "species": ["Ga", "Mo", "Mo", "Mo", "Ga", "Mo", "Mo", "Mo", "Ga", "S", "S", "S", "S", "Cd", "Cd", "Cd", "S", "S", "S", "Cd", "Cd", "Cd", "S", "S", "S", "Cd", "Cd", "Cd", "S", "S", "S", "Cd", "Cd", "Cd", "S", "S", "S", "Cd", "Cd", "Cd", "S", "S", "S", "Cd", "Cd", "Cd", "S", "S", "S", "Cd", "Cd", "S", "S", "S", "Ga", "Mo", "Mo", "Mo", "Ga", "Mo", "Mo", "Mo", "Ga", "Mo", "Mo", "Mo", "Ga", "Mo", "Mo", "Mo", "Ga", "Mo", "Mo", "Mo", "Ga", "Mo", "Mo", "Mo", "Ga", "Mo", "Mo", "Mo"], "cartesian_positions_angstrom": [[3.186, 4.989, -15.111], [0.664, 4.088, -14.468], [-2.609, 3.981, -14.246], [5.146, 3.16, -14.24], [0.875, 1.416, -13.782], [2.85, 3.228, -13.086], [1.608, 5.988, -12.998], [-1.765, 1.772, -12.774], [-0.734, 4.438, -12.346], [-3.7, 4.648, -12.066], [-0.459, 6.6, -11.641], [2.669, 4.763, -11.241], [-0.616, 2.785, -10.799], [6.171, 3.658, -8.96], [-2.111, 3.557, -8.862], [1.958, 3.63, -8.895], [2.053, 1.193, -8.165], [-0.051, 4.895, -8.032], [4.101, 4.749, -8.002], [-4.17, 4.816, -5.5], [-2.085, 1.204, -5.5], [0.0, 4.816, -5.5], [-2.085, 3.612, -4.666], [0.0, 0.0, -4.666], [2.085, 3.612, -4.666], [-2.085, 3.612, -2.112], [0.0, 0.0, -2.112], [2.085, 3.612, -2.112], [-4.17, 4.816, -1.277], [-2.085, 1.204, -1.277], [0.0, 4.816, -1.277], [-4.17, 4.816, 1.277], [-2.085, 1.204, 1.277], [0.0, 4.816, 1.277], [-2.085, 3.612, 2.112], [0.0, 0.0, 2.112], [2.085, 3.612, 2.112], [-2.085, 3.612, 4.666], [0.0, 0.0, 4.666], [2.085, 3.612, 4.666], [-4.17, 4.816, 5.5], [-2.085, 1.204, 5.5], [0.0, 4.816, 5.5], [4.006, 4.687, 8.024], [2.018, 1.313, 8.03], [0.077, 4.776, 8.093], [-2.136, 3.573, 8.709], [-0.057, 0.044, 8.874], [2.026, 3.576, 9.093], [-1.872, 3.075, 11.097], [0.204, 1.119, 11.138], [-0.391, 5.049, 12.014], [-4.07, 3.728, 12.328], [2.628, 3.402, 12.623], [-1.888, 1.182, 13.222], [-0.09, 3.139, 13.597], [1.121, 5.68, 13.788], [-1.883, 5.59, 13.813], [-4.457, 4.671, 14.568], [2.389, 3.832, 15.095], [-2.164, 2.916, 15.175], [5.585, 3.638, 15.19], [-0.175, 4.629, 15.905], [0.309, 1.978, 16.577], [-4.328, 2.83, 16.541], [-2.801, 5.545, 16.527], [3.968, 4.649, 17.203], [1.398, 3.763, 17.937], [-0.183, 6.495, 17.921], [-1.764, 3.771, 17.94], [-4.356, 4.659, 18.63], [2.448, 5.558, 19.341], [3.991, 2.857, 19.327], [-0.695, 1.951, 19.293], [-0.172, 4.681, 20.0], [-2.775, 3.761, 20.695], [1.906, 2.888, 20.724], [-5.943, 3.795, 20.736], [3.975, 4.693, 21.456], [-1.774, 5.606, 22.047], [-0.185, 2.901, 22.092], [1.407, 5.555, 22.072]]}}], "notes_on_the_results": {"notes": ["in cells 1 and 2 the two interfaces together are rich in the semiconductor's anions, as the search could choose among a face's endings and add atoms; a real contact with fewer to draw on could have another barrier", "the search could add or remove atoms at the chemical potentials given, as if from a reservoir, and the interface energy includes what that gained; had the two crystals been their only source, with pure elements left over, the same cells would give 1.79 J/m², or less if those elements reacted in turn", "the calculated gap is 0.2 to 0.4 eV narrower than the measured one"]}, "run_times": ["structure search with the learned potential PET-MAD, 2 runs (82 to 155 atoms): 468 to 1,293 s each on 16 vCPUs (AMD EPYC).", "r²SCAN relaxation in our DFT code, 2 runs (82 to 155 atoms): 73 to 485 s each on 16 vCPUs (AMD EPYC).", "r²SCAN single point in our DFT code (155 atoms): 833 s on 60 vCPUs (Intel Xeon).", "r²SCAN single point in our DFT code (82 atoms): 97 s on 16 vCPUs (AMD EPYC)."]}